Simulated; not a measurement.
{"material": "amorphous SiO₂/largely crystalline HfO₂ with an oxide layer of 75% Ag and 25% C", "family": "dipole layers between amorphous silica and largely crystalline hafnia", "design": {"dopant": "C", "codopant": "Ag", "share": 75}, "added_cations_1e14_per_cm2": {"Ag": 5.44, "C": 1.81}, "method": "Learned potentials made this structure. NEP89 quenched the two films, and PET-MAD relaxed them, and then, with every mass set to 25 u, melted the middle of the stack at 5000 K, held it at 3200 K for 4.5 ps, cooled it to 1400 K in 9 ps and then to 100 K, and relaxed it. r²SCAN at 500 eV (PAW, Γ point, dipole correction) then relaxed it for up to 12 steps, towards 0.12 eV/Å. Atoms tagged 0 stayed where the potentials put them, and those tagged 2 moved as one body. The undoped stacks' and crystalline oxides' values were calculated beforehand in the DFT code, with the same PAW files. A threshold shift is the vacuum step of a blank, which is the same stack with a layer of HfO₂, less this stack's. In trials with C alone, no chain of bonds joined the silica to the hafnia in 12 of 16 cells. The shift of such a cell is that of two separate faces with the oxide between them, and not of a bonded gate stack. About half of the carbon was free CO₂.", "check_against_measurements": "This method missed its check: for six elements, differences between mean shifts were 0.32 V off, where 0.25 was allowed and predicting no change gives 0.44. That supports a large change's direction, and not its size. The other quantities are unchecked. No measured shift was compared for Ag. No measured shift was compared for C.", "limits": "There is no silicon channel, gate metal or fixed charge, and the layer was put at the interface by hand. The potentials have no explicit long-range electrostatics. PET-MAD's energies favour large dipoles more than r²SCAN's do, so it probably exaggerates differences between layers. The slab's free faces can set its gap. The melt's height is fixed by an assumed volume for each oxide, which the added thickness mostly repeats.", "note": "This is one small glass. Its step scatters from glass to glass by 0.6 to 1.2 V, depending on the layer, so only the mean of many is a prediction. A state's shares are as the DFT code divides it among the atoms, and another division would give other shares.", "zero_of_the_shifts": "The blank only adds HfO₂ to HfO₂, which should shift nothing, yet its vacuum step lies 0.26 ± 0.05 V from that of the stack with no layer, for an unknown cause. So the zero of these shifts is unsure by about that much, and those from the blank were mostly more negative than the measured ones.", "threshold_shift_of_all_cells_V": {"mean": -0.906, "standard_error": 0.093, "cells": 125, "mean_from_the_stack_with_no_layer": -0.631}, "r2SCAN": {"vacuum_step_hafnia_less_silica_eV": -0.724, "slab_gap_eV": 2.357, "highest_filled_state_shares": {"O": 0.48, "Si": 0.0, "Hf": 0.02, "Ag": 0.49, "C": 0.01}, "lowest_empty_state_shares": {"O": 0.38, "Si": 0.01, "Hf": 0.08, "Ag": 0.53, "C": 0.01}, "threshold_shift_V": -0.367, "largest_force_left_eV_per_angstrom": 0.067, "dopants": {"Ag": {"effective_coordination_number": 2.71, "oxygen_bond_angstrom": 2.262, "share_of_its_oxygens_on_Si": 0.0, "share_of_its_oxygens_on_Hf": 0.92}, "C": {"effective_coordination_number": 2.97, "oxygen_bond_angstrom": 1.285, "share_of_its_oxygens_on_Si": 0.0, "share_of_its_oxygens_on_Hf": 0.83}}, "Si_O_Si_bridges": 48, "oxygens_on_one_Si": 0, "O_O_bonds": 0}, "structure_from_the_learned_potentials": {"cell_angstrom": [10.5, 10.5, 29.0], "elements": "O O O Si O O Si Si O O O O O O Si O O Si Si O O O Si O O Si Si Si Si O O O Si Si O O O O O O O O O Si O Si O O O O O O Si Si Si O Si O Si O Si O O Si O Si Si O O O O O O O Hf Hf O O O Hf O O O Hf O Hf Hf O O O O Hf O Hf O O Hf O Hf O Hf O O Hf O Hf O O O O O O Hf O O O O Hf Hf Hf O O O O O Hf O Hf O O O Hf Hf Hf O O Hf O Hf O O O O O Ag O O O O Ag O Ag O Ag Ag O C C Ag", "tags": "010101000100110001111001111100000010100001110011001100111000000011110011212111122111122221111111211112222122122221112211222111121211211221221121111111111111111", "positions_angstrom": [[1.491, 1.993, 8.736], [2.269, 4.129, 10.156], [9.067, 2.102, 5.23], [4.637, 9.285, 11.655], [9.126, 8.83, 7.388], [2.651, 5.712, 12.177], [10.117, 4.784, 8.112], [3.852, 3.66, 6.399], [1.049, 8.034, 7.454], [4.75, 8.804, 10.106], [8.272, 7.332, 5.387], [5.706, 0.946, 7.957], [7.356, 2.15, 9.671], [0.375, 10.097, 8.999], [5.2, 6.271, 7.014], [8.322, 10.027, 5.192], [3.523, 3.583, 7.959], [0.706, 0.979, 9.743], [2.115, 4.224, 11.762], [0.527, 4.194, 12.111], [8.818, 8.829, 11.678], [2.605, 4.09, 5.487], [10.39, 8.672, 8.39], [1.654, 0.779, 11.064], [9.28, 6.188, 11.67], [8.43, 2.087, 10.888], [7.586, 9.861, 11.348], [9.708, 4.668, 11.285], [1.323, 4.971, 5.861], [8.034, 4.657, 5.584], [4.728, 7.453, 6.008], [4.507, 6.543, 8.461], [7.152, 0.854, 8.708], [3.943, 8.838, 6.304], [2.606, 7.384, 10.043], [4.949, 4.838, 6.309], [10.034, 4.685, 9.696], [9.481, 3.463, 7.408], [6.614, 1.457, 5.511], [8.233, 0.871, 7.489], [0.058, 4.29, 5.122], [7.368, 10.071, 9.725], [2.826, 2.832, 12.37], [3.845, 7.882, 9.117], [1.112, 4.947, 7.489], [1.286, 8.006, 5.842], [9.86, 1.674, 10.269], [3.748, 2.008, 10.063], [4.82, 10.1, 5.877], [6.773, 6.34, 7.275], [8.557, 3.55, 11.575], [10.048, 7.725, 9.651], [9.26, 3.594, 5.791], [5.319, 1.043, 6.367], [2.753, 2.941, 9.17], [3.591, 8.212, 12.339], [3.095, 1.456, 11.443], [9.29, 6.03, 7.472], [9.034, 8.709, 5.763], [0.013, 8.662, 5.114], [8.076, 6.075, 6.391], [2.578, 8.879, 5.453], [1.52, 6.485, 5.364], [8.101, 0.973, 5.866], [6.223, 9.336, 12.099], [2.422, 7.261, 11.668], [9.884, 7.652, 11.261], [0.877, 7.754, 11.955], [3.565, 8.89, 7.883], [4.25, 2.17, 5.971], [4.051, 0.277, 11.981], [7.965, 0.875, 11.904], [6.866, 5.388, 23.18], [5.27, 2.952, 17.14], [4.154, 5.625, 23.28], [2.292, 8.786, 19.273], [2.437, 9.446, 15.834], [2.217, 3.95, 19.856], [10.142, 4.284, 18.717], [4.27, 1.722, 23.319], [8.178, 0.273, 23.322], [8.66, 7.604, 18.67], [7.68, 3.749, 20.146], [9.339, 5.906, 19.645], [8.135, 2.847, 17.642], [6.935, 7.315, 22.493], [1.372, 3.581, 21.711], [5.232, 7.338, 23.713], [10.452, 3.505, 23.299], [6.1, 0.129, 17.474], [6.307, 8.704, 18.571], [1.397, 3.648, 17.779], [4.171, 4.535, 15.05], [4.118, 6.049, 16.264], [10.312, 0.017, 15.737], [2.922, 10.429, 18.364], [9.528, 9.095, 23.115], [0.277, 7.31, 20.06], [3.765, 5.252, 19.55], [5.367, 5.782, 18.105], [1.295, 0.321, 17.112], [7.994, 8.073, 23.886], [8.281, 6.198, 21.349], [9.144, 5.124, 22.874], [5.661, 1.971, 21.886], [6.484, 3.84, 18.411], [2.684, 2.131, 22.238], [4.864, 5.412, 21.465], [2.841, 6.904, 20.189], [2.3, 5.037, 22.717], [2.949, 0.014, 23.479], [8.453, 9.028, 21.405], [6.356, 3.893, 21.732], [8.877, 0.246, 18.69], [3.183, 9.522, 21.09], [8.444, 3.611, 14.849], [10.227, 6.784, 23.359], [4.143, 8.952, 22.949], [7.039, 7.121, 17.385], [9.646, 9.148, 19.516], [4.601, 3.672, 23.794], [5.462, 0.032, 23.44], [7.989, 3.312, 22.778], [2.956, 5.008, 17.644], [8.532, 6.561, 16.033], [9.18, 2.14, 19.276], [5.074, 3.612, 19.844], [9.355, 1.817, 22.656], [2.353, 2.158, 16.505], [0.176, 0.367, 23.267], [0.457, 4.401, 16.231], [4.115, 2.636, 15.643], [6.798, 0.132, 21.814], [9.028, 4.579, 16.423], [0.456, 1.853, 18.209], [2.847, 7.365, 23.175], [1.657, 0.235, 21.746], [0.855, 10.146, 20.037], [1.264, 6.842, 21.968], [5.768, 8.786, 21.546], [0.212, 2.018, 21.046], [0.001, 5.111, 21.299], [0.806, 8.811, 22.082], [8.294, 1.332, 20.981], [6.878, 2.213, 14.552], [5.654, 7.335, 15.939], [5.031, 1.216, 14.691], [6.144, 0.155, 19.68], [3.081, 7.886, 17.369], [4.124, 1.577, 19.175], [2.815, 7.33, 15.274], [8.069, 0.229, 16.429], [7.823, 5.354, 18.075], [9.583, 8.44, 15.751], [9.662, 1.854, 14.903], [0.641, 9.024, 17.944], [2.744, 8.274, 16.152], [6.19, 9.993, 18.577], [5.463, 9.602, 15.316]]}, "structure_after_r2SCAN": {"cell_angstrom": [10.5, 10.5, 29.0], "elements": "O O O Si O O Si Si O O O O O O Si O O Si Si O O O Si O O Si Si Si Si O O O Si Si O O O O O O O O O Si O Si O O O O O O Si Si Si O Si O Si O Si O O Si O Si Si O O O O O O O Hf Hf O O O Hf O O O Hf O Hf Hf O O O O Hf O Hf O O Hf O Hf O Hf O O Hf O Hf O O O O O O Hf O O O O Hf Hf Hf O O O O O Hf O Hf O O O Hf Hf Hf O O Hf O Hf O O O O O Ag O O O O Ag O Ag O Ag Ag O C C Ag", "tags": "010101000100110001111001111100000010100001110011001100111000000011110011212111122111122221111111211112222122122221112211222111121211211221221121111111111111111", "positions_angstrom": [[1.491, 1.993, 8.736], [2.266, 4.131, 10.149], [9.067, 2.102, 5.23], [4.643, 9.287, 11.635], [9.126, 8.83, 7.388], [2.615, 5.731, 12.153], [10.117, 4.784, 8.112], [3.852, 3.66, 6.399], [1.049, 8.034, 7.454], [4.757, 8.813, 10.086], [8.272, 7.332, 5.387], [5.706, 0.946, 7.957], [7.353, 2.154, 9.658], [0.388, 10.093, 9.0], [5.2, 6.271, 7.014], [8.322, 10.027, 5.192], [3.523, 3.583, 7.959], [0.713, 0.978, 9.745], [2.104, 4.236, 11.753], [0.516, 4.172, 12.094], [8.819, 8.834, 11.658], [2.605, 4.09, 5.487], [10.39, 8.672, 8.39], [1.667, 0.798, 11.06], [9.288, 6.195, 11.663], [8.432, 2.08, 10.87], [7.591, 9.863, 11.337], [9.697, 4.673, 11.285], [1.323, 4.971, 5.861], [8.034, 4.657, 5.584], [4.728, 7.453, 6.008], [4.507, 6.543, 8.461], [7.152, 0.854, 8.708], [3.943, 8.838, 6.304], [2.597, 7.396, 10.029], [4.949, 4.838, 6.309], [10.034, 4.689, 9.694], [9.481, 3.463, 7.408], [6.614, 1.457, 5.511], [8.233, 0.871, 7.489], [0.058, 4.29, 5.122], [7.368, 10.069, 9.712], [2.834, 2.859, 12.373], [3.844, 7.883, 9.115], [1.112, 4.947, 7.489], [1.286, 8.006, 5.842], [9.858, 1.666, 10.25], [3.754, 2.02, 10.069], [4.82, 10.1, 5.877], [6.773, 6.34, 7.275], [8.544, 3.549, 11.542], [10.042, 7.722, 9.641], [9.26, 3.594, 5.791], [5.319, 1.043, 6.367], [2.753, 2.94, 9.173], [3.603, 8.21, 12.295], [3.108, 1.47, 11.456], [9.29, 6.03, 7.472], [9.034, 8.709, 5.763], [0.013, 8.662, 5.114], [8.076, 6.075, 6.391], [2.578, 8.879, 5.453], [1.52, 6.485, 5.364], [8.101, 0.973, 5.866], [6.226, 9.34, 12.079], [2.412, 7.28, 11.656], [9.883, 7.658, 11.252], [0.873, 7.788, 11.934], [3.565, 8.89, 7.883], [4.25, 2.17, 5.971], [4.056, 0.275, 11.97], [7.973, 0.872, 11.881], [7.053, 5.88, 22.728], [5.462, 3.449, 16.704], [4.341, 6.117, 22.828], [2.413, 9.246, 18.853], [2.623, 9.904, 15.437], [2.41, 4.446, 19.406], [10.352, 4.866, 18.179], [4.457, 2.214, 22.867], [8.365, 0.765, 22.87], [8.833, 8.118, 18.229], [7.891, 4.225, 19.684], [9.538, 6.431, 19.191], [8.346, 3.362, 17.18], [7.122, 7.807, 22.041], [1.559, 4.073, 21.258], [5.419, 7.83, 23.261], [10.638, 3.997, 22.847], [6.135, 0.63, 17.046], [6.5, 9.221, 18.129], [1.607, 4.152, 17.308], [4.406, 5.032, 14.607], [4.322, 6.532, 15.834], [10.55, 0.569, 15.268], [3.06, 10.914, 17.974], [9.715, 9.587, 22.663], [0.461, 7.845, 19.606], [3.954, 5.739, 19.108], [5.56, 6.284, 17.652], [1.483, 0.832, 16.685], [8.181, 8.565, 23.434], [8.468, 6.69, 20.897], [9.331, 5.617, 22.421], [5.848, 2.464, 21.434], [6.698, 4.345, 17.953], [2.871, 2.623, 21.786], [5.051, 5.904, 21.013], [3.001, 7.369, 19.76], [2.487, 5.529, 22.265], [3.136, 0.506, 23.027], [8.64, 9.52, 20.952], [6.543, 4.385, 21.279], [9.028, 0.772, 18.18], [3.347, 9.997, 20.641], [8.704, 4.208, 14.43], [10.414, 7.277, 22.907], [4.33, 9.444, 22.497], [7.214, 7.642, 16.953], [9.779, 9.686, 19.054], [4.788, 4.164, 23.342], [5.649, 0.524, 22.987], [8.176, 3.804, 22.326], [3.163, 5.493, 17.195], [8.729, 7.136, 15.611], [9.377, 2.64, 18.826], [5.289, 4.12, 19.393], [9.542, 2.309, 22.204], [2.573, 2.642, 16.079], [0.363, 0.859, 22.815], [0.707, 4.913, 15.738], [4.323, 3.135, 15.197], [6.985, 0.624, 21.362], [9.289, 5.166, 16.005], [0.646, 2.379, 17.766], [3.034, 7.857, 22.723], [1.844, 0.727, 21.294], [0.973, 10.66, 19.614], [1.45, 7.334, 21.516], [5.955, 9.278, 21.094], [0.376, 2.552, 20.582], [0.189, 5.608, 20.831], [0.992, 9.303, 21.63], [8.497, 1.797, 20.522], [7.11, 2.857, 14.156], [5.822, 7.869, 15.513], [5.297, 1.782, 14.209], [6.312, 0.66, 19.243], [3.233, 8.364, 17.006], [4.294, 2.077, 18.724], [2.917, 7.758, 14.934], [8.134, 0.919, 15.99], [8.013, 5.876, 17.63], [9.69, 9.063, 15.301], [9.883, 2.407, 14.505], [0.788, 9.543, 17.506], [2.891, 8.731, 15.786], [6.319, 10.502, 18.138], [5.674, 10.143, 14.89]]}, "run_times": ["melt and quench of 2 cells with the learned potential PET-MAD, 64 runs (159 atoms): 2,135 to 7,452 s each on 4 vCPUs (AMD EPYC, Intel Xeon).", "r²SCAN relaxation, 126 runs (159 atoms): 114 to 886 s each on 16 vCPUs (AMD EPYC, Intel Xeon).", "HSE06 single point, 4 runs (159 atoms): 567 to 666 s each on 16 vCPUs (AMD EPYC, Intel Xeon)."]}